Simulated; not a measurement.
{"formula": "Ba2AgAu3Zn4", "space_group": "P-4m2", "property": "relaxed structure and formation energy", "method": {"name": "r²SCAN", "program": "dft", "known_error": "On alloys and other crystals with few anions or none in our tests, it missed measured formation enthalpies by 0.05 eV per atom and volumes by 1.5% on average. Its competing phases and elements may have used any of our builds. Put on one zero, their energies agreed within 0.13 meV per atom in nine of ten, but about one magnetic run in fifty ended in another state."}, "notes": ["A learned potential took the relaxation's first steps, and DFT finished it. No distortion of lower symmetry was looked for, except any that an order of spins or orbitals brings, so the crystal may be unstable against one.", "The values with spin–orbit coupling rest on a further run, with no atom moved. All the others leave it out.", "The hull is built from a list of measured and predicted phases of these elements, in the same method. Most of those were relaxed by a learned potential and then loosely by DFT, which in a few left the potential's cell as it was.", "In our tests the cohesive energies of 22 transition metals missed by 0.4 eV per atom on average, and a compound carries its elements' errors in proportion.", "The states at the Fermi level are averaged over about 0.1 eV.", "A label such as Au1 counts that element's sites, in the structure's order.", "The formation energy is relative to bcc Ba, fcc Ag, fcc Au and hcp Zn.", "Our list of phases has no other structure of this formula, so none was compared."], "values": {"formation_energy_eV_per_atom": -0.468, "energy_above_hull_meV_per_atom": 18, "cohesive_energy_eV_per_atom": 2.78, "band_gap_eV": 0.0, "states_at_fermi_level_per_eV_per_atom": 0.43, "unenhanced_sommerfeld_coefficient_mJ_per_K2_per_mol_of_atoms": 1.01, "density_g_per_cm3": 9.03, "volume_Å3_per_atom": 22.7, "magnetic_order": "none", "formation_energy_with_spin_orbit_eV_per_atom": -0.477, "band_gap_with_spin_orbit_eV": 0.0, "states_at_fermi_level_with_spin_orbit_per_eV_per_atom": 0.41, "dimensions_of_bonding": 3, "is_polar": false, "nearest_neighbours_Å": {"Au–Zn": 2.65, "Ag–Zn": 2.66, "Ba–Ag": 3.46}, "neighbours": {"Ba": "2 Ag at 3.46 Å, 7 Au (2 at 3.46, 4 at 3.59 and 1 at 3.78 Å) and 9 Zn (4 at 3.48, 4 at 3.59 and 1 at 3.75 Å)", "Ag": "4 Zn at 2.66 Å, 4 Au at 3.34 Å and 4 Ba at 3.46 Å", "Au1": "4 Zn at 2.66 Å, 4 Ag at 3.34 Å and 4 Ba at 3.46 Å", "Au2": "5 Zn (1 at 2.65 and 4 at 2.66 Å) and 5 Ba (4 at 3.59 and 1 at 3.78 Å)", "Zn1 and Zn2": "4 Au at 2.66 Å, 4 Zn at 3.34 Å and 4 Ba at 3.48 Å", "Zn3": "3 Au (1 at 2.65 and 2 at 2.66 Å), 2 Ag at 2.66 Å and 5 Ba (4 at 3.59 and 1 at 3.75 Å)"}, "lowest_mixture_of_other_formulas": [{"formula": "BaAu2Zn3", "space_group": "Cmcm", "share_of_atoms": 0.669, "formation_energy_eV_per_atom": -0.493, "structure_is_from": "our own calculations"}, {"formula": "BaAgAu", "space_group": "P-6m2", "share_of_atoms": 0.231, "formation_energy_eV_per_atom": -0.58, "structure_is_from": "OQMD"}, {"formula": "BaZn13", "space_group": "Fm-3c", "share_of_atoms": 0.054, "formation_energy_eV_per_atom": -0.216, "structure_is_from": "the Materials Project"}, {"formula": "BaAg3Zn2", "space_group": "Cmcm", "share_of_atoms": 0.046, "formation_energy_eV_per_atom": -0.225, "structure_is_from": "OQMD"}], "energy_above_that_mixture_meV_per_atom": 18}, "structure": {"cell": {"a": 4.723, "c": 10.179}, "sites": [["Ba", "2g", 0, 0.5, 0.2491], ["Ag", "1a", 0, 0, 0], ["Au", "1b", 0.5, 0.5, 0], ["Au", "2g", 0, 0.5, 0.6206], ["Zn", "1c", 0.5, 0.5, 0.5], ["Zn", "1d", 0, 0, 0.5], ["Zn", "2g", 0, 0.5, 0.8807]], "relaxed_in": "r²SCAN", "before_relaxation": {"source": "a calculated one from the Alexandria database", "space_group": "P-4m2", "cell": {"a": 4.718, "c": 10.587}, "sites": [["Ba", "2g", 0, 0.5, 0.249], ["Ag", "1a", 0, 0, 0], ["Au", "1b", 0.5, 0.5, 0], ["Au", "2g", 0, 0.5, 0.6248], ["Zn", "1c", 0.5, 0.5, 0.5], ["Zn", "1d", 0, 0, 0.5], ["Zn", "2g", 0, 0.5, 0.8775]]}}, "notes_on_the_results": {"notes": ["No lower state came from starting with parallel spins."]}, "run_times": {"relaxation_and_ground_state": ["The learned potential PET-MAD, first guess at the structure, which DFT may not use (10 atoms): 18 s on 4 vCPUs (AMD EPYC).", "r²SCAN single point, 5 runs (10 atoms): from 14 s (144 k-points, light settings) to 31 s (384 k-points) on 4 vCPUs (AMD EPYC), summing to 1.9 min.", "r²SCAN relaxation (10 atoms, 192 k-points, 6 steps): 15 s on 16 vCPUs (AMD EPYC).", "r²SCAN single point with band energies (10 atoms, 196 k-points, bands at 121 k-points): 17 s on 16 vCPUs (AMD EPYC).", "r²SCAN single point with density of states (10 atoms, 72 k-points, 576-point k-mesh for the density of states): 26 s on 4 vCPUs (AMD EPYC).", "r²SCAN+SOC single point with density of states (10 atoms, 72 k-points, 576-point k-mesh for the density of states): 33 s on 16 vCPUs (AMD EPYC).", "Together these used 28 vCPU-minutes."]}}